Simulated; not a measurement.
{"formula": "SbI2Cl", "space_group": "Imm2", "property": "Bader charges", "method": {"name": "r²SCAN+rVV10, with Bader's analysis of the density", "program": "our DFT code", "known_error": "In our tests on over 100 crystals, our DFT code's and VASP's mean charges of an element differed by 0.01 e in the median, and by about 0.3 e at most, in perchlorates, where our DFT code's match a calculation with all the electrons."}, "notes": ["A Bader charge is not an oxidation state: in a salt it's usually smaller, and in an alloy it also counts how the atoms share the space.", "Our own script averages the atoms' charges, and gives any maximum of the density on a bond between two like atoms of a non-metal or metalloid to those atoms.", "The values leave out spin–orbit coupling.", "The remaining notes are on the crystal's structure and ground state.", "The gap of a halide in r²SCAN+rVV10 is typically 25 to 35% too narrow, by our tests.", "With spin–orbit coupling a gap in r²SCAN+rVV10 is usually too narrow, so it needn't be nearer the real one than the gap without."], "caution": "The crystal's structure or ground state is in some doubt; see the notes after the results.", "values": {"mean_charges_e": {"Sb": 1.26, "I": -0.34, "Cl": -0.59}, "mean_basin_volumes_Å3": {"Sb": 22.7, "I": 47.9, "Cl": 34.7}}, "structure": {"cell": {"a": 4.266, "b": 12.964, "c": 5.57}, "sites": [["Sb", "2a", 0, 0, 0], ["I", "4d", 0, 0.3343, 0.4892], ["Cl", "2a", 0, 0, 0.4309]], "relaxed_in": "r²SCAN+rVV10", "starting_structure": "a calculated one from the Alexandria database"}, "ground_state": {"method": "r²SCAN+rVV10", "program": "our DFT code", "energy_above_hull_meV_per_atom": 39, "magnetic_order": "none"}, "notes_on_the_results": {"notes": ["The remaining notes are on the crystal's structure and ground state.", "The crystal's relaxation moved far from the starting structure.", "The crystal's relaxation began in space group Cm with 4 atoms in the primitive cell, and ended within 0.03 Å of the higher symmetry of space group Imm2."]}, "run_times": {"this_property": ["Our DFT code, r²SCAN+rVV10 single point with Bader charges (4 atoms, 243 k-points): 29 s on 4 vCPUs (Intel Xeon)."]}}